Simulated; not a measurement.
{"formula": "CuGaS2", "space_group": "I-42d", "property": "electronic permittivity and Born charges", "method": {"name": "HSE06 perturbation theory, with the ions held, on the structure from r²SCAN", "program": "dft", "known_error": "In our tests of HSE06 on 19 crystals without moments, the electronic permittivity was typically 2% from the measured one, and at worst 35% too low."}, "notes": ["The indices and the reflectance, at normal incidence, hold well below the gap and above the vibrations, and the polarisability is by Clausius and Mossotti's relation. A single permittivity is a mean over directions, and the single index and the reflectance follow from the mean electronic permittivity. The principal indices are listed lowest first, and the birefringence is their spread.", "Tensors have x along a and y in the plane of a and b, and a Born tensor is that of the atom at its site's listed position, with a row for each direction of the field.", "The structure's stability wasn't tested in HSE06.", "The remaining notes are on the crystal's structure and ground state.", "r²SCAN puts Cu's and Ag's filled d levels too high, so such a compound's gap is typically 0.6 to 1.1 eV too narrow, and can close."], "caution": "Some of these results are doubtful; see the notes after them.", "values": {"electronic_permittivity": 6.47, "refractive_index": 2.54, "principal_refractive_indices": [2.542, 2.543, 2.543], "birefringence": 0.001, "reflectance_below_the_gap": 0.19, "electronic_polarisability_Å3_per_formula_unit": 11.5, "electronic_permittivity_tensor": [[6.47, 0, 0], [0, 6.47, 0], [0, 0, 6.46]], "born_charges_e": [{"site": "Cu", "mean": 0.71, "tensor": [[0.72, -0.07, 0], [0.07, 0.72, 0], [0, 0, 0.69]]}, {"site": "Ga", "mean": 2.75, "tensor": [[2.68, -0.2, 0], [0.2, 2.68, 0], [0, 0, 2.89]]}, {"site": "S", "mean": -1.73, "tensor": [[-1.54, 0, 0], [0, -1.87, 0.69], [0, 0.64, -1.79]]}]}, "measured": ["Measured: electronic permittivity 6.15 (298 K).", "Measured: electronic permittivity 6.15 (chalcopyrite).", "Measured: refractive index 2.67 (chalcopyrite).", "Measured: size of the birefringence 0.0057 (ne < no)."], "structure": {"cell": {"a": 5.319, "c": 10.513}, "sites": [["Cu", "4a", 0, 0, 0], ["Ga", "4b", 0, 0, 0.5], ["S", "8d", 0.2501, 0.25, 0.125]], "relaxed_in": "r²SCAN", "starting_structure": "a measured one from the Crystallography Open Database"}, "ground_state": {"method": "r²SCAN", "program": "dft", "energy_above_hull_meV_per_atom": 0, "magnetic_order": "none"}, "notes_on_the_results": {"notes": ["The field's k-mesh was a little too coarse. So the response is corrected by two thirds of the change that r²SCAN shows from that mesh to a converged one, since HSE06's electronic permittivity changed by about that share in our tests. Uncorrected, its mean is 6.26.", "Where the gap without exact exchange is narrow or closed, as it is here, HSE06's electronic permittivity can be far off."]}, "run_times": {"this_property": ["HSE06 single point (8 atoms, 75 k-points): 59 s on 16 vCPUs (Intel Xeon).", "HSE06 DFPT permittivity and Born charges with their ground state (8 atoms, 75 k-points): 5.4 min on 16 vCPUs (AMD EPYC).", "r²SCAN DFPT permittivity and Born charges with their ground state (8 atoms, 75 k-points): 1.9 min on 4 vCPUs (Intel Xeon).", "r²SCAN DFPT permittivity and Born charges with their ground state (8 atoms, 147 k-points, 960-point k-mesh for the field's response in a reduced basis): 4.2 min on 16 vCPUs (Intel Xeon).", "Together these used 3.0 vCPU-hours."]}}